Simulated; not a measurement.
{"formula": "La2NiNpS5", "space_group": "Cmc2_1", "property": "electric field gradients and quadrupole couplings", "method": {"name": "r²SCAN", "program": "our DFT code", "known_error": "In our tests on 74 crystals, none a known magnet or with a U, 83 quadrupole couplings lay typically 10% from the measured ones, but small ones can be far off, and in four salts with nearly degenerate d orbitals Fe's Mössbauer splittings were mostly 1.6 to 3 times too large."}, "notes": ["The gradients are for atoms at rest. Vzz is the tensor's principal value of largest size. A coupling is the size of eQVzz/h, for the isotope's tabulated quadrupole moment Q (Stone, IAEA, INDC(NDS)-0833, 2021). A site's number counts its element's sites in the structure's order.", "Spin–orbit coupling is left out, which can move the gradients at and beside Np. In our tests it moved some heavy elements' by next to nothing, and Bi's in Bi₂Se₃ by over half.", "The gradient at Ni is less sure than the known error says. In our repeats of gradients over 0.3 × 10²¹ V/m² that passed our other checks, our DFT code's and VASP's sizes differed by over a quarter at 17 of 48 sites of Ni and 12 of 44 of Ir, against 4% of all others.", "The remaining notes are on the crystal's structure and ground state.", "A partly filled 5f shell has several states in r²SCAN, and a calculation can end in one that is up to 0.1 eV per atom above the lowest, with another gap and another ranking of the magnetic orders. In our tests, r²SCAN's volumes for metals with moments on uranium, plutonium or americium ran from 6% too small to 15% too large.", "The ground state's moments on neptunium are the spins alone, without the orbital moments that spin–orbit coupling brings. The real moments on neptunium, and their order, may be quite different, and in many such metals they vanish.", "DFT can miss strong correlation in the 5f bands of neptunium, so the real states at the Fermi level may be quite different.", "Without a U, r²SCAN can turn an insulating sulfide or selenide with moments into a metal, as r²SCAN did GaV₄S₈ in our tests, though most such metals had no gap in HSE06 either.", "r²SCAN can give a metal moments that are too large, or that the real one lacks, and can choose the wrong order."], "caution": "Some of these results are doubtful; see the notes after them.", "structure": {"cell": {"a": 3.957, "b": 16.788, "c": 12.118}, "sites": [["La", "4a", 0, 0.1164, 0], ["La", "4a", 0, 0.1164, 0.3464], ["Ni", "4a", 0, 0.4469, 0.0751], ["Np", "4a", 0, 0.1787, 0.677], ["S", "4a", 0, 0.0158, 0.6568], ["S", "4a", 0, 0.3037, 0.3393], ["S", "4a", 0, 0.3163, 0.0151], ["S", "4a", 0, 0.3435, 0.6719], ["S", "4a", 0, 0.4963, 0.4073]], "relaxed_in": "r²SCAN", "starting_structure": "a calculated one from the Alexandria database"}, "values": {"sites": {"La1": {"Vzz_1e21_V_per_m2": 4.38, "asymmetry": 0.06, "Vzz_axis": "at 69° to its shortest bond (to S)", "isotope": "139La", "quadrupole_coupling_size_MHz": 21.8, "highest_NQR_line_MHz": 4.67}, "La2": {"Vzz_1e21_V_per_m2": 2.48, "asymmetry": 0.39, "Vzz_axis": "at 79° to its shortest bond (to S)", "isotope": "139La", "quadrupole_coupling_size_MHz": 12.3, "highest_NQR_line_MHz": 2.6}, "Ni": {"Vzz_1e21_V_per_m2": 5.44, "asymmetry": 1.0, "isotope": "61Ni", "quadrupole_coupling_size_MHz": 21.3, "highest_NQR_line_MHz": 12.3}, "Np": {"Vzz_1e21_V_per_m2": null}, "S1": {"Vzz_1e21_V_per_m2": -4.41, "asymmetry": 0.81, "isotope": "33S", "quadrupole_coupling_size_MHz": 7.41, "highest_NQR_line_MHz": 4.08}, "S2": {"Vzz_1e21_V_per_m2": -1.0, "asymmetry": 0.86, "isotope": "33S", "quadrupole_coupling_size_MHz": 1.69, "highest_NQR_line_MHz": 0.94}, "S3": {"Vzz_1e21_V_per_m2": 3.58, "asymmetry": 0.01, "isotope": "33S", "quadrupole_coupling_size_MHz": 6.01, "highest_NQR_line_MHz": 3.0}, "S4": {"Vzz_1e21_V_per_m2": -2.83, "asymmetry": 0.29, "isotope": "33S", "quadrupole_coupling_size_MHz": 4.75, "highest_NQR_line_MHz": 2.41}, "S5": {"Vzz_1e21_V_per_m2": 2.54, "asymmetry": 0.12, "isotope": "33S", "quadrupole_coupling_size_MHz": 4.26, "highest_NQR_line_MHz": 2.13}}}, "ground_state": {"method": "r²SCAN", "program": "our DFT code", "energy_above_hull_meV_per_atom": 65, "magnetic_order": "antiferromagnetic", "kind_of_order_is_decided_in_this_method": false}, "notes_on_the_results": {"notes": ["In 10²¹ V/m², Vzz comes out as +14.3 (asymmetry 0.79) at Np. That isn't given as a value, since the f shell may be partly filled, and this calculation can't be relied on for which of its orbitals are filled.", "At Ni, S1, S2, S3, S4 and S5, a coarser mesh of k-points may change the gradient by up to a quarter, or by 0.04 × 10²¹ V/m² where it is small.", "The gradients are those of the magnetic state, whose order, uneven filling of the orbitals or slight distortion can give a site a gradient or an asymmetry that the structure's symmetry forbids. Where it makes a site's atoms differ, the largest is given. Vzz runs from −5.43 to +5.44 at Ni. An NQR line leaves out the hyperfine field of that order, which would split it.", "Where the asymmetry is near 1, Vzz's sign and axis say little.", "The remaining notes are on the crystal's structure and ground state.", "The magnetic order is undecided, since the lowest states are too close to rank with confidence."]}, "run_times": {"this_property": ["Our DFT code, r²SCAN single point with electric field gradients, with its SCF unconverged (36 atoms, 162 k-points, spin-polarised): 27 min on 16 vCPUs (Intel Xeon).", "Our DFT code, r²SCAN single point with electric field gradients, 2 runs (36 atoms, spin-polarised): 19 min (72 k-points) and 41 min (162 k-points) on 32 vCPUs (Intel Xeon).", "Together these used 39 vCPU-hours."]}}